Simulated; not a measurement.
{"formula": "La2PdPt3Zn4", "space_group": "P-4m2", "property": "electric field gradients and quadrupole couplings", "method": {"name": "r²SCAN", "program": "our DFT code", "known_error": "These runs use's own PAW data, which differ from the ground state's."}, "notes": ["The gradients are for atoms at rest. Vzz is the tensor's principal value of largest size. A coupling is the size of eQVzz/h, for the isotope's tabulated quadrupole moment Q (Stone, IAEA, INDC(NDS)-0833, 2021). A site's number counts its element's sites in the structure's order.", "Spin–orbit coupling is left out, which can move the gradients at and beside Pt. In our tests it moved some heavy elements' by next to nothing, and Bi's in Bi₂Se₃ by over half.", "At La, Pd, Zn1, Zn2 and Zn3, a coarser mesh of k-points may change the gradient by up to a quarter, or by 0.04 × 10²¹ V/m² where it is small."], "caution": "Some of these results are doubtful; see the notes after them.", "values": {"sites": {"La": {"Vzz_1e21_V_per_m2": 2.66, "asymmetry": 0.98, "isotope": "139La", "quadrupole_coupling_size_MHz": 13.2, "highest_NQR_line_MHz": 2.54}, "Pd": {"Vzz_1e21_V_per_m2": 8.7, "asymmetry": 0.0, "isotope": "105Pd", "quadrupole_coupling_size_MHz": 139, "highest_NQR_line_MHz": 41.7}, "Pt1": {"Vzz_1e21_V_per_m2": 13.5, "asymmetry": 0.0, "Vzz_axis": "along c"}, "Pt2": {"Vzz_1e21_V_per_m2": -16.3, "asymmetry": 0.01, "Vzz_axis": "along c (towards a neighbouring Zn)"}, "Zn1": {"Vzz_1e21_V_per_m2": -0.41, "asymmetry": 0.0, "isotope": "67Zn", "quadrupole_coupling_size_MHz": 1.2, "highest_NQR_line_MHz": 0.361}, "Zn2": {"Vzz_1e21_V_per_m2": -0.47, "asymmetry": 0.0, "isotope": "67Zn", "quadrupole_coupling_size_MHz": 1.38, "highest_NQR_line_MHz": 0.413}, "Zn3": {"Vzz_1e21_V_per_m2": -5.33, "asymmetry": 0.61, "isotope": "67Zn", "quadrupole_coupling_size_MHz": 15.7, "highest_NQR_line_MHz": 4.44}}}, "structure": {"cell": {"a": 4.236, "c": 10.705}, "sites": [["La", "2g", 0, 0.5, 0.2475], ["Pd", "1a", 0, 0, 0], ["Pt", "1b", 0.5, 0.5, 0], ["Pt", "2g", 0, 0.5, 0.6375], ["Zn", "1c", 0.5, 0.5, 0.5], ["Zn", "1d", 0, 0, 0.5], ["Zn", "2g", 0, 0.5, 0.8723]], "relaxed_in": "r²SCAN", "starting_structure": "a calculated one from the Alexandria database"}, "ground_state": {"method": "r²SCAN", "program": "our DFT code", "energy_above_hull_meV_per_atom": 26, "magnetic_order": "none"}, "notes_on_the_results": {"notes": ["By Löwdin's projections in our DFT code, Pt1's d orbitals hold 9.23 electrons, and dxy + dx²−y² − (dxz + dyz)/2 − dz² is −0.01, with z along the axis of Vzz; Pt2's d orbitals hold 9.26 electrons, and dxy + dx²−y² − (dxz + dyz)/2 − dz² is −0.02, with z along the axis of Vzz. These counts move charge from anions to cations, so they compare only between sites with like neighbours, and to about 0.03 electron. A positive imbalance makes Vzz more positive, but uneven p orbitals, which aren't counted, often outweigh it.", "The gradient at Pd, Pt1 and Pt2 is what is left of large parts that cancel. In our repeats of gradients over 0.3 × 10²¹ V/m² that passed our other checks, our DFT code's and VASP's sizes differed by over a quarter at 3 of 36 sites of Pd.", "We haven't compared a gradient at Pt1 and Pt2 with measurement, so the known error doesn't cover it.", "Where the asymmetry is near 1, Vzz's sign and axis say little."]}, "run_times": {"this_property": ["Our DFT code, r²SCAN single point with electric field gradients (10 atoms, 2,000 k-points): 3.0 min on 4 vCPUs (Intel Xeon).", "Our DFT code, r²SCAN single point with electric field gradients on a coarser k-mesh as a check (10 atoms, 968 k-points): 51 s on 4 vCPUs (Intel Xeon).", "Our DFT code, r²SCAN single point (10 atoms, 432 k-points): 52 s on 4 vCPUs (AMD EPYC).", "Together these used 19 vCPU-minutes."]}}